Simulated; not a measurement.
{"material": "YAs on c-BN(110)", "family": "contacts to nitride semiconductors", "design": {"semiconductor": "c-BN", "face": "(110)", "contact": "YAs"}, "name": "YAs on c-BN(110)", "semiconductor": "c-BN", "semiconductor_face": "(110)", "contact": "YAs", "contact_structure": "rock salt", "contact_space_group": "Fm-3m", "spin": "none, so any magnetic order is left out", "terminating_element": null, "segregated_element": null, "method": "Periodic cells of alternating semiconductor and contact, each with two interfaces and its own orientation of the contact, which takes the strain. The learned potential PET-MAD chose each cell's endings and arrangement. Our DFT code then relaxed all but the semiconductor's middle in r²SCAN (PAW, 480 eV). A barrier joins r²SCAN's Fermi level to the bulk's HSE06 band edges through the electrostatic potential in that middle, with spin–orbit coupling in the valence edge. It and the interface energy are means of the cell's two interfaces. The interface energy is against the bulk semiconductor and the strained contact, whose strain energy is the learned potential's, at the chemical potentials given, which are in the middle of any range that is left free, and against the pure element for any added atoms. That with no reservoir has each cell at the potentials that favour it least, of those that the two crystals allow. A relaxation has settled once its forces are under 0.12 eV/Å and the next step promises under 0.03 eV, or once they are under 0.35 eV/Å and two steps have gained under 0.03 eV.", "check_against_measurements": {"summary": "This method failed its comparison with measurements on such contacts. Against published electron barriers of 13 contacts on GaN and AlN, it was 1.16 eV off (root mean square), though studies of n-type and p-type layers differ by more than that among themselves. Within one study, the difference between two contacts was 1.00 eV off, which is worse than the 0.42 eV of predicting none. AlGaN₂, BN, most compounds and interface energies are unchecked. That comparison came before the search was made to favour stoichiometric faces, and a rerun of most of its cases was still worse than predicting none. The calculated gaps of GaN and AlN are 3.15 and 5.61 eV, against a measured 3.43 (Liu et al., MRS Proceedings) and 6.02 (Physical Review B 82, 075208, 2010). So these values are this method's, and aren't known to be a real contact's.", "properties": {}}, "notes": ["with one cell, the barrier is that of the arrangement found, and another search could give a different one", "arsenic's chemical potential is against its layers as r²SCAN relaxed them, which lie much further apart than in grey arsenic", "every interface is clean and at 0 K; the search lets the outer 3 to 4 Å of each crystal mix, which for a reactive metal can take up most or all of the contact, as that may be only 11 Å thick", "the search is short and can miss the lowest arrangement, and the barriers have no image lowering or band bending", "the k-mesh is shifted to leave out the zone's centre, so states at a band's very edge aren't sampled; a negative barrier means that the Fermi level lies in the band, and its size is rough", "VASP supplied the band edges' small steps from the k-mesh to the true extrema, and the spin–orbit shift", "in choosing the cells, any more or less N than a stoichiometric face has was priced at whichever end of the semiconductor's range of chemical potentials favours it least"], "electron_barrier_eV": 2.37, "hole_barrier_eV": 3.41, "hse06_band_gap_eV": 5.78, "interface_energy_J_per_m2": 2.93, "interface_energy_with_no_reservoir_J_per_m2": 4.37, "values_are": "means over the cells", "cells_without_a_result": 0, "barrier_standard_error_eV": 0.27, "barrier_standard_error_is": "from the 0.27 eV by which such a contact's cells usually scatter", "chemical_potentials_against_the_elements_eV": {"B": -1.32, "N": -1.32, "Y": -1.83, "As": -1.83}, "cells": [{"contact_face": "(111)", "contact_strains_percent": [1.3, -7.0], "area_angstrom2": 55.4, "formula": "As16B95N97Y20", "electron_barrier_eV": 2.37, "hole_barrier_eV": 3.41, "interface_energy_J_per_m2": 2.93, "rough_electron_barriers_at_the_semiconductors_upper_and_lower_faces_from_the_field_in_its_middle_eV": [2.63, 2.11], "k_mesh": [4, 4, 1], "largest_force_eV_per_angstrom": 0.277, "relaxation_settled": true, "thickest_mixed_layer_angstrom": 0.0, "contact_atoms": 36, "contact_atoms_over_3.6_angstrom_from_the_semiconductors": 24, "structure_from_the_learned_potential": {"lattice_angstrom": [[0.0, 7.227, 0.0], [-7.665, 0.0, 0.0], [-3.775, 1.23, 36.875]], "species": ["As", "As", "As", "As", "Y", "Y", "Y", "Y", "N", "B", "N", "N", "N", "N", "N", "N", "B", "B", "B", "B", "B", "N", "N", "N", "N", "B", "B", "N", "B", "N", "B", "B", "B", "N", "N", "N", "N", "N", "B", "N", "B", "B", "B", "B", "B", "N", "N", "N", "N", "N", "B", "B", "N", "B", "B", "B", "B", "N", "N", "B", "N", "N", "N", "B", "N", "B", "B", "B", "B", "N", "N", "N", "N", "N", "N", "B", "B", "B", "B", "B", "B", "N", "N", "N", "N", "N", "N", "B", "B", "B", "B", "B", "B", "N", "N", "N", "N", "N", "N", "B", "B", "B", "B", "B", "B", "N", "N", "N", "N", "N", "N", "B", "B", "B", "B", "B", "B", "N", "N", "N", "N", "N", "N", "B", "B", "B", "B", "B", "B", "N", "N", "N", "N", "N", "N", "B", "B", "B", "B", "B", "B", "B", "B", "N", "B", "N", "B", "B", "N", "B", "N", "N", "N", "B", "B", "N", "B", "N", "B", "N", "N", "N", "B", "N", "B", "B", "B", "N", "B", "B", "B", "N", "N", "B", "N", "N", "N", "B", "B", "B", "B", "N", "N", "N", "N", "N", "B", "N", "B", "B", "B", "B", "B", "B", "N", "N", "N", "N", "N", "N", "Y", "Y", "Y", "Y", "As", "As", "As", "As", "Y", "Y", "Y", "Y", "As", "As", "As", "As", "Y", "Y", "Y", "Y", "As", "As", "As", "As", "Y", "Y", "Y", "Y"], "cartesian_positions_angstrom": [[-6.989, 5.804, -13.488], [-3.27, 5.802, -13.481], [-5.125, 2.186, -13.361], [-1.294, 2.092, -13.359], [-5.134, 7.053, -11.913], [-1.298, 6.757, -11.778], [-7.196, 3.523, -11.767], [-3.054, 3.517, -11.758], [-1.29, 4.67, -11.01], [-1.282, 5.354, -9.663], [-5.112, 2.586, -9.642], [-2.575, 2.556, -9.608], [-7.65, 2.561, -9.61], [-5.111, 6.261, -9.608], [-7.654, 6.291, -9.597], [-2.571, 6.294, -9.593], [-3.822, 5.592, -9.359], [-6.402, 5.594, -9.354], [-1.278, 1.916, -9.336], [-3.844, 1.911, -9.316], [-6.382, 1.909, -9.324], [-3.833, 4.468, -8.363], [-6.396, 4.471, -8.352], [-1.285, 4.454, -8.342], [-1.277, 0.852, -8.316], [-5.115, 3.607, -8.295], [-2.554, 7.189, -8.303], [-3.847, 0.851, -8.298], [-0.003, 7.186, -8.303], [-6.373, 0.846, -8.306], [-2.553, 3.597, -8.279], [-0.014, 3.598, -8.273], [-5.107, -0.02, -8.246], [-5.121, 2.701, -7.031], [-2.555, 6.302, -7.028], [-7.669, 6.302, -7.028], [-7.669, 2.699, -7.015], [-2.563, 2.693, -7.025], [-1.279, 5.397, -7.026], [-5.113, 6.294, -7.014], [-6.398, 5.418, -6.972], [-3.826, 5.414, -6.979], [-3.841, 1.803, -6.97], [-1.28, 1.798, -6.981], [-6.398, 1.799, -6.974], [-6.391, 0.894, -5.736], [-1.279, 4.509, -5.755], [-3.842, 4.506, -5.743], [-1.286, 0.894, -5.745], [-3.842, 0.894, -5.736], [-2.56, -0.006, -5.736], [-0.009, -0.005, -5.735], [-6.393, 4.513, -5.738], [-0.004, 3.616, -5.722], [-5.119, 3.613, -5.729], [-2.555, 3.616, -5.728], [-5.116, -0.004, -5.72], [-2.558, 6.323, -4.479], [-2.558, 2.706, -4.476], [-1.283, 5.419, -4.46], [-0.007, 6.32, -4.478], [-5.111, 2.707, -4.476], [-7.669, 2.705, -4.474], [-6.39, 1.811, -4.449], [-5.112, 6.318, -4.473], [-1.28, 1.806, -4.452], [-3.831, 5.424, -4.45], [-6.393, 5.427, -4.446], [-3.833, 1.809, -4.448], [-1.278, 4.517, -3.194], [-1.278, 0.903, -3.194], [-6.387, 4.517, -3.194], [-6.387, 0.903, -3.194], [-3.832, 4.517, -3.194], [-3.832, 0.903, -3.194], [0.0, 0.0, -3.194], [0.0, 3.613, -3.194], [-5.11, 0.0, -3.194], [-5.11, 3.613, -3.194], [-2.555, 0.0, -3.194], [-2.555, 3.613, -3.194], [0.0, 6.323, -1.916], [0.0, 2.71, -1.916], [-5.11, 6.323, -1.916], [-5.11, 2.71, -1.916], [-2.555, 6.323, -1.916], [-2.555, 2.71, -1.916], [-6.387, 1.807, -1.916], [-6.387, 5.42, -1.916], [-3.832, 1.807, -1.916], [-3.832, 5.42, -1.916], [-1.278, 1.807, -1.916], [-1.278, 5.42, -1.916], [-6.387, 0.903, -0.639], [-6.387, 4.517, -0.639], [-3.832, 0.903, -0.639], [-3.832, 4.517, -0.639], [-1.278, 0.903, -0.639], [-1.278, 4.517, -0.639], [-5.11, 3.613, -0.639], [-5.11, 7.227, -0.639], [-2.555, 3.613, -0.639], [-2.555, 7.227, -0.639], [0.0, 3.613, -0.639], [0.0, 7.227, -0.639], [-5.11, 2.71, 0.639], [-5.11, 6.323, 0.639], [-2.555, 2.71, 0.639], [-2.555, 6.323, 0.639], [-7.665, 2.71, 0.639], [-7.665, 6.323, 0.639], [-3.832, 5.42, 0.639], [-3.832, 1.807, 0.639], [-1.278, 5.42, 0.639], [-1.278, 1.807, 0.639], [-6.387, 5.42, 0.639], [-6.387, 1.807, 0.639], [-3.832, 4.517, 1.916], [-3.832, 0.903, 1.916], [-1.278, 4.517, 1.916], [-1.278, 0.903, 1.916], [-6.387, 4.517, 1.916], [-6.387, 0.903, 1.916], [-2.555, 0.0, 1.916], [-2.555, 3.613, 1.916], [0.0, 0.0, 1.916], [0.0, 3.613, 1.916], [-5.11, 0.0, 1.916], [-5.11, 3.613, 1.916], [-2.555, 6.323, 3.194], [-2.555, 2.71, 3.194], [0.0, 6.323, 3.194], [0.0, 2.71, 3.194], [-5.11, 6.323, 3.194], [-5.11, 2.71, 3.194], [-1.278, 1.807, 3.194], [-1.278, 5.42, 3.194], [-6.387, 1.807, 3.194], [-6.387, 5.42, 3.194], [-3.832, 1.807, 3.194], [-3.832, 5.42, 3.194], [-2.56, 3.623, 4.443], [-7.659, 3.618, 4.45], [-1.276, 4.512, 4.467], [-7.654, 0.002, 4.457], [-6.38, 4.506, 4.468], [-5.107, 3.602, 4.463], [-5.109, -0.005, 4.463], [-1.28, 0.89, 4.47], [-2.565, -0.001, 4.457], [-3.839, 4.512, 4.469], [-6.382, 0.899, 4.48], [-3.837, 0.899, 4.479], [-1.275, 1.809, 5.694], [-1.272, 5.423, 5.714], [-2.549, 2.694, 5.735], [-6.381, 5.413, 5.714], [-0.003, 2.692, 5.744], [-3.84, 5.415, 5.718], [-5.113, 6.311, 5.746], [0.003, 6.318, 5.746], [-2.552, 6.314, 5.746], [-6.382, 1.787, 5.748], [-5.108, 2.677, 5.759], [-3.833, 1.785, 5.748], [-2.558, 3.631, 6.941], [-7.658, 3.632, 6.943], [-1.274, 4.507, 7.002], [-2.566, -0.002, 6.997], [-7.649, -0.001, 6.997], [-5.112, 3.575, 6.995], [-3.829, 4.478, 7.016], [-6.392, 4.482, 7.015], [-5.107, 7.193, 7.041], [-1.275, 0.903, 7.051], [-6.385, 0.878, 7.052], [-3.832, 0.879, 7.057], [-1.278, 1.972, 8.071], [-6.371, 5.425, 8.225], [-3.85, 5.424, 8.225], [-1.274, 5.431, 8.242], [-5.112, 6.219, 8.257], [-2.547, 6.299, 8.309], [-0.003, 6.302, 8.31], [-0.011, 2.668, 8.346], [-2.54, 2.673, 8.353], [-3.832, 1.712, 8.38], [-5.108, 2.627, 8.391], [-6.38, 1.71, 8.375], [-7.658, 3.774, 9.347], [-2.557, 3.782, 9.348], [-5.105, 3.728, 9.372], [-0.025, 0.079, 9.477], [-2.52, 0.082, 9.468], [-1.273, 4.459, 9.595], [-3.838, 4.433, 9.641], [-6.377, 4.426, 9.648], [-3.673, 0.894, 9.69], [-6.538, 0.895, 9.686], [-1.274, 0.354, 10.153], [-5.1, 6.409, 10.594], [-3.063, 1.867, 11.689], [-1.241, 5.654, 11.697], [-7.044, 1.906, 11.697], [-5.053, 3.205, 13.073], [-6.873, 6.777, 13.094], [-3.273, 6.763, 13.102], [-1.231, 3.261, 13.201], [-1.233, 0.792, 14.897], [-6.937, 4.427, 14.889], [-5.066, 0.842, 14.914], [-3.186, 4.424, 14.895], [-6.993, 2.061, 16.566], [-5.065, 5.683, 16.589], [-3.14, 2.058, 16.569], [-1.231, 5.666, 16.553], [-3.143, 6.915, 18.292], [-1.234, 3.293, 18.282], [-6.989, 6.916, 18.292], [-5.067, 3.291, 18.285], [-1.234, 0.925, 20.01], [-6.979, 4.532, 20.006], [-5.067, 0.923, 20.022], [-3.157, 4.533, 20.005], [-5.069, 5.771, 21.667], [-3.145, 2.18, 21.687], [-1.236, 5.744, 21.676], [-6.991, 2.179, 21.69]]}, "structure_relaxed_in_r2scan": {"lattice_angstrom": [[0.0, 7.227, 0.0], [-7.665, 0.0, 0.0], [-3.632, 1.242, 36.949]], "species": ["As", "As", "As", "As", "Y", "Y", "Y", "Y", "N", "B", "N", "N", "N", "N", "N", "N", "B", "B", "B", "B", "B", "N", "N", "N", "N", "B", "B", "N", "B", "N", "B", "B", "B", "N", "N", "N", "N", "N", "B", "N", "B", "B", "B", "B", "B", "N", "N", "N", "N", "N", "B", "B", "N", "B", "B", "B", "B", "N", "N", "B", "N", "N", "N", "B", "N", "B", "B", "B", "B", "N", "N", "N", "N", "N", "N", "B", "B", "B", "B", "B", "B", "N", "N", "N", "N", "N", "N", "B", "B", "B", "B", "B", "B", "N", "N", "N", "N", "N", "N", "B", "B", "B", "B", "B", "B", "N", "N", "N", "N", "N", "N", "B", "B", "B", "B", "B", "B", "N", "N", "N", "N", "N", "N", "B", "B", "B", "B", "B", "B", "N", "N", "N", "N", "N", "N", "B", "B", "B", "B", "B", "B", "B", "B", "N", "B", "N", "B", "B", "N", "B", "N", "N", "N", "B", "B", "N", "B", "N", "B", "N", "N", "N", "B", "N", "B", "B", "B", "N", "B", "B", "B", "N", "N", "B", "N", "N", "N", "B", "B", "B", "B", "N", "N", "N", "N", "N", "B", "N", "B", "B", "B", "B", "B", "B", "N", "N", "N", "N", "N", "N", "Y", "Y", "Y", "Y", "As", "As", "As", "As", "Y", "Y", "Y", "Y", "As", "As", "As", "As", "Y", "Y", "Y", "Y", "As", "As", "As", "As", "Y", "Y", "Y", "Y"], "cartesian_positions_angstrom": [[-7.175, 5.734, -13.638], [-3.405, 5.706, -13.522], [-5.257, 2.057, -13.295], [-1.386, 2.056, -13.369], [-5.35, 6.784, -11.885], [-1.403, 6.71, -11.849], [-7.221, 3.624, -11.72], [-3.105, 3.475, -11.771], [-1.405, 4.688, -10.983], [-1.286, 5.413, -9.674], [-5.101, 2.608, -9.588], [-2.572, 2.589, -9.571], [-7.654, 2.596, -9.57], [-5.085, 6.342, -9.568], [-7.683, 6.348, -9.61], [-2.57, 6.347, -9.561], [-3.821, 5.671, -9.336], [-6.398, 5.507, -9.695], [-1.277, 1.938, -9.321], [-3.841, 1.926, -9.294], [-6.379, 1.935, -9.308], [-3.829, 4.51, -8.351], [-6.386, 4.5, -8.354], [-1.276, 4.493, -8.328], [-1.276, 0.878, -8.291], [-5.125, 3.638, -8.342], [-2.547, 7.226, -8.311], [-3.833, 0.886, -8.259], [-0.006, 7.184, -8.362], [-6.389, 0.872, -8.286], [-2.539, 3.631, -8.321], [0.006, 3.639, -8.322], [-5.114, 0.001, -8.296], [-5.112, 2.719, -7.016], [-2.555, 6.315, -7.015], [-7.666, 6.305, -7.035], [-7.666, 2.71, -7.014], [-2.553, 2.714, -7.015], [-1.274, 5.407, -7.042], [-5.11, 6.31, -7.015], [-6.392, 5.406, -7.054], [-3.831, 5.426, -6.997], [-3.834, 1.822, -6.981], [-1.272, 1.81, -6.997], [-6.391, 1.812, -6.988], [-6.39, 0.896, -5.74], [-1.278, 4.513, -5.748], [-3.831, 4.509, -5.745], [-1.276, 0.901, -5.745], [-3.832, 0.904, -5.736], [-2.551, -0.003, -5.744], [-0.002, -0.015, -5.758], [-6.389, 4.513, -5.752], [0.0, 3.616, -5.743], [-5.117, 3.617, -5.743], [-2.549, 3.615, -5.743], [-5.112, -0.005, -5.742], [-2.554, 6.323, -4.47], [-2.554, 2.71, -4.469], [-1.276, 5.419, -4.472], [0.0, 6.321, -4.472], [-5.112, 2.709, -4.467], [-7.668, 2.709, -4.468], [-6.391, 1.808, -4.463], [-5.11, 6.32, -4.468], [-1.277, 1.806, -4.464], [-3.831, 5.421, -4.467], [-6.389, 5.418, -4.474], [-3.833, 1.81, -4.461], [-1.278, 4.517, -3.194], [-1.278, 0.903, -3.194], [-6.387, 4.517, -3.194], [-6.387, 0.903, -3.194], [-3.832, 4.517, -3.194], [-3.832, 0.903, -3.194], [0.0, 0.0, -3.194], [0.0, 3.613, -3.194], [-5.11, 0.0, -3.194], [-5.11, 3.613, -3.194], [-2.555, 0.0, -3.194], [-2.555, 3.613, -3.194], [0.0, 6.323, -1.916], [0.0, 2.71, -1.916], [-5.11, 6.323, -1.916], [-5.11, 2.71, -1.916], [-2.555, 6.323, -1.916], [-2.555, 2.71, -1.916], [-6.387, 1.807, -1.916], [-6.387, 5.42, -1.916], [-3.832, 1.807, -1.916], [-3.832, 5.42, -1.916], [-1.278, 1.807, -1.916], [-1.278, 5.42, -1.916], [-6.387, 0.903, -0.639], [-6.387, 4.517, -0.639], [-3.832, 0.903, -0.639], [-3.832, 4.517, -0.639], [-1.278, 0.903, -0.639], [-1.278, 4.517, -0.639], [-5.11, 3.613, -0.639], [-5.11, 7.227, -0.639], [-2.555, 3.613, -0.639], [-2.555, 7.227, -0.639], [0.0, 3.613, -0.639], [0.0, 7.227, -0.639], [-5.11, 2.71, 0.639], [-5.11, 6.323, 0.639], [-2.555, 2.71, 0.639], [-2.555, 6.323, 0.639], [-7.665, 2.71, 0.639], [-7.665, 6.323, 0.639], [-3.832, 5.42, 0.639], [-3.832, 1.807, 0.639], [-1.278, 5.42, 0.639], [-1.278, 1.807, 0.639], [-6.387, 5.42, 0.639], [-6.387, 1.807, 0.639], [-3.832, 4.517, 1.916], [-3.832, 0.903, 1.916], [-1.278, 4.517, 1.916], [-1.278, 0.903, 1.916], [-6.387, 4.517, 1.916], [-6.387, 0.903, 1.916], [-2.555, 0.0, 1.916], [-2.555, 3.613, 1.916], [0.0, 0.0, 1.916], [0.0, 3.613, 1.916], [-5.11, 0.0, 1.916], [-5.11, 3.613, 1.916], [-2.555, 6.323, 3.194], [-2.555, 2.71, 3.194], [0.0, 6.323, 3.194], [0.0, 2.71, 3.194], [-5.11, 6.323, 3.194], [-5.11, 2.71, 3.194], [-1.278, 1.807, 3.194], [-1.278, 5.42, 3.194], [-6.387, 1.807, 3.194], [-6.387, 5.42, 3.194], [-3.832, 1.807, 3.194], [-3.832, 5.42, 3.194], [-2.557, 3.62, 4.463], [-7.662, 3.62, 4.463], [-1.277, 4.523, 4.465], [-7.66, 0.001, 4.471], [-6.385, 4.517, 4.467], [-5.11, 3.612, 4.474], [-5.109, -0.0, 4.478], [-1.277, 0.906, 4.469], [-2.559, 0.001, 4.471], [-3.833, 4.516, 4.466], [-6.388, 0.905, 4.475], [-3.831, 0.907, 4.476], [-1.277, 1.822, 5.719], [-1.274, 5.432, 5.738], [-2.55, 2.715, 5.741], [-6.384, 5.422, 5.746], [-0.005, 2.715, 5.74], [-3.834, 5.424, 5.743], [-5.11, 6.32, 5.743], [0.002, 6.338, 5.748], [-2.552, 6.337, 5.747], [-6.386, 1.804, 5.767], [-5.111, 2.704, 5.762], [-3.835, 1.805, 5.769], [-2.552, 3.638, 7.001], [-7.667, 3.634, 7.006], [-1.276, 4.531, 6.988], [-2.579, 0.019, 7.025], [-7.638, 0.018, 7.028], [-5.108, 3.609, 7.021], [-3.82, 4.503, 7.014], [-6.399, 4.499, 7.018], [-5.109, 7.217, 7.076], [-1.276, 0.924, 7.034], [-6.383, 0.913, 7.053], [-3.835, 0.914, 7.055], [-1.274, 2.004, 8.075], [-6.37, 5.444, 8.289], [-3.848, 5.449, 8.284], [-1.277, 5.457, 8.281], [-5.11, 6.26, 8.255], [-2.543, 6.352, 8.286], [-0.009, 6.348, 8.287], [-0.02, 2.705, 8.338], [-2.533, 2.705, 8.336], [-3.829, 1.758, 8.418], [-5.112, 2.676, 8.386], [-6.393, 1.754, 8.417], [-7.715, 3.715, 9.587], [-2.514, 3.734, 9.553], [-5.111, 3.812, 9.371], [-0.055, 0.097, 9.476], [-2.495, 0.097, 9.473], [-1.28, 4.587, 9.482], [-3.844, 4.517, 9.592], [-6.375, 4.517, 9.597], [-3.651, 0.916, 9.682], [-6.563, 0.911, 9.68], [-1.276, 0.312, 10.215], [-5.101, 6.423, 10.635], [-2.963, 1.845, 11.662], [-1.24, 5.293, 11.65], [-7.148, 1.899, 11.664], [-5.055, 3.116, 13.072], [-6.929, 6.677, 13.088], [-3.223, 6.662, 13.097], [-1.234, 3.091, 13.423], [-1.237, 0.644, 14.941], [-6.933, 4.33, 14.93], [-5.071, 0.731, 14.869], [-3.201, 4.325, 14.933], [-6.98, 1.944, 16.61], [-5.068, 5.598, 16.628], [-3.158, 1.942, 16.611], [-1.233, 5.554, 16.623], [-3.149, 6.828, 18.334], [-1.237, 3.177, 18.326], [-6.986, 6.822, 18.337], [-5.071, 3.189, 18.318], [-1.225, 0.834, 20.062], [-6.986, 4.426, 20.046], [-5.072, 0.85, 20.065], [-3.155, 4.444, 20.031], [-5.074, 5.686, 21.694], [-3.128, 2.12, 21.742], [-1.237, 5.65, 21.72], [-6.986, 2.109, 21.779]]}}], "notes_on_the_results": {"notes": ["the search could add or remove atoms at the chemical potentials given, as if from a reservoir, and the interface energy includes what that gained; had the two crystals been their only source, with pure elements left over, the same cells would give 4.37 J/m², or less if those elements reacted in turn"]}, "run_times": ["structure search with the learned potential PET-MAD (228 atoms): 1,399 s on 16 vCPUs (AMD EPYC).", "r²SCAN relaxation in our DFT code (228 atoms): 717 s on 16 vCPUs (Intel Xeon).", "r²SCAN single point in our DFT code (228 atoms): 572 s on 16 vCPUs (AMD EPYC)."]}